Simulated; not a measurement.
{"formula": "Nb2CAs", "space_group": "P6_3/mmc", "property": "sound speeds, the Debye temperature, and rough estimates of the thermal conductivity", "method": {"name": "Christoffel's equation for sound, starting from the crystal as relaxed in vdW-DF-cx", "program": "VASP 6.6.1", "run_in": "vdW-DF-cx", "by_quantity": ["Debye temperature, longitudinal speed of sound, transverse speed of sound: vdW-DF-cx, from the elastic constants"], "in_general": "The elastic constants, from strained cells in the ground state's own method, give the speeds and the Debye temperature. Cahill's model gives the conductivity of a glass, and Slack's formula a rough one for the crystal, with no scattering calculated and the anharmonicity guessed from Poisson's ratio. In our test on 51 measured crystals, with r²SCAN's elastic constants, Slack's was typically off by a factor of 2.6, either way. The ground state's own program gives the stresses. Our own scripts fit the elastic constants to them, and apply the published formulas."}, "values": {"longitudinal_sound_speed_of_a_polycrystal_in_km/s": 6.99, "shear_sound_speed_of_a_polycrystal_in_km/s": 4.0, "Debye_mean_of_the_sound_speeds_in_km/s": 4.41, "highest_sound_speed_in_any_direction_in_km/s": 7.44, "lowest_sound_speed_in_any_direction_in_km/s": 3.34, "acoustic_impedance_of_a_polycrystal_in_MRayl": 56.0, "Debye_temperature_from_the_elastic_constants_in_K": 544, "least_lattice_thermal_conductivity_at_300_K_by_Cahill's_model_in_W/(m_K)": 1.17, "lattice_thermal_conductivity_at_300_K_by_Slack's_formula_in_W/(m_K)": null}, "structure": {"cell": {"a": 3.311, "c": 11.902}, "sites": [["Nb", "4f", "1/3", "2/3", 0.5944], ["C", "2a", 0, 0, 0], ["As", "2c", "1/3", "2/3", 0.25]], "relaxed_in": "vdW-DF-cx", "starting_structure": "a calculated one from the Materials Project"}, "notes_on_the_results": {"notes": ["Sound, from the elastic constants by VASP's vdW-DF-cx: in a polycrystal 6.99 km/s lengthwise and 4.00 in shear, from a bulk modulus of 220 GPa, a shear modulus of 129 GPa and a density of 8.01 g/cm³. Its acoustic impedance is 56.0 MRayl.", "The three waves' speeds in km/s are 6.61, 4.74 and 3.80 along a; 6.67, 4.74 and 4.74 along c. Over all directions they range from 3.34 to 7.44.", "Debye temperature: 544 K, from a mean speed of 4.41 km/s, which is over the single crystal's directions and weights the slowest waves most.", "Cahill's model gives 1.17 W/(m K) at 300 K for the conductivity that its lattice would have as a glass, which is roughly the least that it could have.", "In vdW-DF-cx it is a metal, whose electrons carry and scatter heat, so Slack's estimate is left out."]}, "run_times": {"this_calculation": ["The learned potential PET-OMat, finite-difference Hessian to precondition DFT's relaxation, 4 runs (8 atoms): 10 to 11 s each on 4 vCPUs (AMD EPYC), summing to 41 s.", "VASP, vdW-DF-cx relaxation in a fixed cell for the elastic constants, 4 runs (8 atoms, 2,400 k-points): from 5.4 min to 28 min (both of those: 3 steps) on 16 vCPUs (AMD EPYC), summing to 64 min.", "Together these used 17 vCPU-hours."]}}